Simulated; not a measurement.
{"formula": "K2ScPuS4", "space_group": "P2/m", "property": "magnetic ground state among collinear orders", "method": {"name": "r²SCAN+rVV10", "program": "dft", "known_error": "On compounds of Ce, Yb and the actinides in our tests, it told rightly whether a magnet has a net moment or is an antiferromagnet in 29 of 41, and gave moments to 30 of 43 that have no magnetic order."}, "notes": ["The moments are spins alone, and a site's is that within a sphere whose radius is about 0.4 of its atom's shortest bond.", "The values with spin–orbit coupling rest on a further run, with no atom moved and the spins started along c. All the others leave it out. A small change in an actinide's spin doesn't show that the coupling matters little.", "A partly filled 5f shell has several states in r²SCAN, and a calculation can end in one that is up to 0.1 eV per atom above the lowest, with another gap and another ranking of the magnetic orders.", "The moments on plutonium are the spins alone, without the orbital moment, which opposes the spin and is usually as large or larger. The real moments on plutonium, and their order, may be quite different, or they may vanish. With five 5f electrons plutonium's real moment is about 1 μB at most, and with six it is zero, so a larger spin here doesn't mean a larger real moment.", "r²SCAN puts the filled 5f levels of plutonium too high and the empty ones too low, so the real gap may be much wider than r²SCAN's.", "With spin–orbit coupling a gap in r²SCAN+rVV10 is usually too narrow, so it needn't be nearer the real one than the gap without."], "caution": "Some of these results are doubtful; see the notes after them.", "structure": {"cell": {"a": 6.922, "b": 3.962, "c": 7.574, "beta": 107.42}, "sites": [["K", "1a", 0, 0, 0], ["K", "1e", 0.5, 0.5, 0], ["Sc", "1f", 0, 0.5, 0.5], ["Pu", "1g", 0.5, 0, 0.5], ["S", "2m", 0.2175, 0, 0.6964], ["S", "2n", 0.2478, 0.5, 0.2972]], "relaxed_in": "r²SCAN+rVV10", "starting_structure": "a calculated one from the Alexandria database"}, "values": {"magnetic_order": "antiferromagnetic", "kind_of_order_is_decided_in_this_method": true, "net_moment_μB_per_formula_unit": 0.0, "site_moments_μB": {"Pu": [4.68, -4.68]}, "with_spin_orbit": {"sizes_of_spin_moments_μB": {"Pu": 4.51}}, "without_it_on_the_same_k_points": {"sizes_of_spin_moments_μB": {"Pu": 4.68}}}, "ground_state": {"method": "r²SCAN+rVV10", "program": "dft", "energy_above_hull_meV_per_atom": 20}, "notes_on_the_results": {"notes": ["By their coarse meshes of k-points, the list's energies can be several meV off.", "Spins are opposed in all of the Pu–Pu pairs at 3.96 Å. The spins form alternating (110) layers, 3.4 Å apart.", "This is the lowest state found from eight collinear starts. The list's distances and energies, per Pu, are from rougher runs with fewer k-points, on the structure relaxed from parallel spins. With the two compared states relaxed and with the full k-points, this state lies 9.5 meV per Pu below parallel spins. The list leaves out further states, from +0.6 up."]}}